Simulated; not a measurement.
{"formula": "Li4MnSbO6", "space_group": "C2", "property": "magnetic ground state among collinear orders", "method": {"name": "r²SCAN+U (U = 1.7 eV on Mn)", "program": "dft", "known_error": "On oxides and halides with a U in our tests, it told rightly whether a magnet has a net moment or is an antiferromagnet in 158 of 184, missed measured ordered moments by 0.3 μB on average, and gave an order to 10 of 11 that really have none. Its competing phases and elements may have used any of our builds. Put on one zero, their energies agreed within 0.13 meV per atom in nine of ten, but about one magnetic run in fifty ended in another state."}, "notes": ["The moments are spins alone, and a site's is that within a sphere whose radius is about 0.4 of its atom's shortest bond.", "A label such as O1 counts that element's sites, in the structure's order.", "The values with spin–orbit coupling rest on a further run, with no atom moved and the spins started along c. All the others leave it out.", "In our tests on oxides, the gap in r²SCAN with a U missed measured ones by 0.5 eV on average, and was about as often too wide as too narrow."], "caution": "Some of these results are doubtful; see the notes after them.", "values": {"magnetic_order": "antiferromagnetic", "kind_of_order_is_decided_in_this_method": true, "net_moment_μB_per_formula_unit": 0.0, "site_moments_μB": {"Mn": [3.34, -3.34], "O1": [0.03, -0.03], "O2": [0.03, -0.03]}, "with_spin_orbit": {"sizes_of_spin_moments_μB": {"Mn": 3.34}}, "without_it_on_the_same_k_points": {"sizes_of_spin_moments_μB": {"Mn": 3.34}}, "list_of_orders": [{"order": "the ground state's order (spins opposed in half of the Mn–Mn pairs at 5.09 Å and half at 5.19 Å)", "energy_meV_per_magnetic_atom": -1.1}, {"order": "spins opposed in all of the Mn–Mn pairs at 5.09 Å and half at 5.19 Å", "energy_meV_per_magnetic_atom": -1.0}, {"order": "spins opposed in half of the Mn–Mn pairs at 5.09 Å and all at 5.19 Å", "energy_meV_per_magnetic_atom": -0.1}, {"order": "parallel spins", "energy_meV_per_magnetic_atom": 0}]}, "structure": {"cell": {"a": 5.094, "b": 9.048, "c": 5.096, "beta": 108.11}, "sites": [["Li", "2a", 0, 0, 0], ["Li", "2a", 0, 0.3141, 0], ["Li", "2a", 0, 0.6567, 0], ["Li", "2b", 0, 0.1589, 0.5], ["Mn", "2b", 0, 0.8276, 0.5], ["Sb", "2b", 0, 0.4952, 0.5], ["O", "4c", 0.2295, 0.6516, 0.7359], ["O", "4c", 0.237, 0.4841, 0.2608], ["O", "4c", 0.2446, 0.8362, 0.2804]], "relaxed_in": "r²SCAN+U (U = 1.7 eV on Mn)", "starting_structure": "a calculated one from the Open Quantum Materials Database"}, "ground_state": {"method": "r²SCAN+U", "program": "dft", "energy_above_hull_meV_per_atom": 8}, "notes_on_the_results": {"notes": ["By their coarse meshes of k-points, the list's energies can be several meV off.", "Spins are opposed in half of the Mn–Mn pairs at 5.09 Å and in half at 5.19 Å. The spins form alternating (110) layers, 4.3 Å apart.", "This is the lowest state found from six collinear starts. The list's distances and energies, per Mn, are from rougher runs with fewer k-points, on the structure relaxed from parallel spins. With the full k-points, and relaxed only where that promised a gain, this state lies 1.1 meV per Mn below parallel spins. Relaxing this order promised next to no gain, so its structure is the one to which the parallel start relaxed. The list leaves out further states, from +0.2 up.", "The electrons with a U may settle in several states, and this is the lowest that a search found in this cell."]}}